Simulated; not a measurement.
{"formula": "Ti5Co6Zn", "space_group": "Immm", "property": "orbital make-up of the electronic states", "method": {"name": "r²SCAN, with Löwdin's projections of the states", "program": "our DFT code", "known_error": "In our tests on 61 crystals, our DFT code and VASP agreed within 0.05 eV on a centre and 1 point on a share nine times in ten, but another choice of orbitals often changes a share by 10 to 60% of itself, and typically moves a centre by 0.1 eV, or by 0.3 for an early metal's d and 0.7 for a metal's p."}, "notes": ["Our DFT code projects the states on free atoms' orbitals, made orthogonal by Löwdin's method, and our own script averages over energy, so counts and shares are approximate.", "A shell's centre is the mean energy of the middle 80% of its filled states, over all its element's atoms, and its marks are the means around their 10% and 90% points. Its count includes its share of the bonds, so a formally empty shell has one too.", "In our tests against measurement (in arXiv:1505.05245 and arXiv:2007.11150), r²SCAN put the d states of Zn and Cd 1.6 to 3.2 eV too high.", "Energies are from the Fermi level, and states are counted down to −12 eV, or −17 for Ti 3d and Zn 3d. A shell may have gaps between its marks, so its centre is a mean and needn't be a level. Weight in a distant band can pull a mark far out, and the centre too.", "Densities of states are of both spins, and are converged to about 5%, except beside narrow peaks and in dips. Those at the Fermi level are averaged over about 0.1 eV, so beside a steep edge they take in its tail.", "The rest of the states lies in shells that aren't named, such as most elements' outer s, or in no orbital, as between the atoms. Most metals' empty p shells aren't projected on, so their neighbours' counts and shares take in part of that weight.", "The remaining notes are on the crystal's structure and ground state.", "r²SCAN puts the magnetic metals Cr, Fe and Co too low in energy beside many of their compounds, so one that has been made can seem unstable, most of all where that element is among its competing phases.", "r²SCAN can give a metal moments that are too large, or that the real one lacks, and can choose the wrong order."], "values": {"filled_shells": {"Ti 3d": {"electrons_per_atom": 3.0, "centre_eV": -2.39, "lower_mark_eV": -4.2, "upper_mark_eV": -0.7}, "Co 3d": {"electrons_per_atom": 7.8, "centre_eV": -2.41, "lower_mark_eV": -3.8, "upper_mark_eV": -1.1}, "Zn 3d": {"electrons_per_atom": 9.9, "centre_eV": -7.12, "lower_mark_eV": -7.2, "upper_mark_eV": -6.8}}, "states_at_the_fermi_level_per_eV_per_atom": 0.33, "mean_states_per_eV_per_atom_in_ranges_from_the_fermi_level": {"−1.5 to 0 eV": 0.82, "−0.3 to 0 eV": 0.36, "0 to 0.3 eV": 0.41, "0 to 1.5 eV": 1.1}, "shares_at_the_fermi_level_percent": {"Ti 3d": 54, "Co 3d": 21, "the rest": 25}, "states_at_the_fermi_level_per_eV_per_atom_of_its_element": {"Ti 3d": 0.43, "Co 3d": 0.14, "Zn 3d": 0.006}}, "structure": {"cell": {"a": 4.18, "b": 5.931, "c": 12.545}, "sites": [["Ti", "2a", 0, 0, 0], ["Ti", "4i", 0, 0, 0.341], ["Ti", "4j", 0.5, 0, 0.1684], ["Co", "4h", 0, 0.2621, 0.5], ["Co", "8l", 0, 0.2443, 0.1706], ["Zn", "2d", 0.5, 0, 0.5]], "relaxed_in": "r²SCAN", "starting_structure": "a calculated one from the Alexandria database"}, "ground_state": {"method": "r²SCAN", "program": "our DFT code", "energy_above_hull_meV_per_atom": 2, "magnetic_order": "ferromagnetic"}, "notes_on_the_results": {"notes": ["Within 1.5 eV of the Fermi level the density of states, per eV and atom and averaged over about 0.1 eV, is highest (2.24) at +1.20 eV. Within 1.5 eV of the Fermi level it is lowest (0.33) at −0.05 eV."]}, "run_times": {"this_property": ["Our DFT code, r²SCAN single point with density of states (12 atoms, 9×9×9 k-mesh, 17×17×17 k-mesh for the density of states, spin-polarised): 2.4 min on 16 vCPUs (AMD EPYC)."]}}